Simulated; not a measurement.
{"formula": "Ti6SnSb", "space_group": "Amm2", "property": "magnetic ground state among collinear orders", "method": {"name": "r²SCAN", "program": "dft", "known_error": "On metals with no moment on V to Ni or in an f shell in our tests, it told rightly whether a magnet has a net moment or is an antiferromagnet in 4 of 7, gave moments to 7 of 18 that have no magnetic order, and made weak magnets' moments several times too large. Its competing phases and elements may have used any of our builds. Put on one zero, their energies agreed within 0.13 meV per atom in nine of ten, but about one magnetic run in fifty ended in another state."}, "notes": ["The moments are spins alone, and a site's is that within a sphere whose radius is about 0.4 of its atom's shortest bond.", "A label such as Ti1 counts that element's sites, in the structure's order.", "The values with spin–orbit coupling rest on a further run, with no atom moved and the spins started along c. All the others leave it out.", "r²SCAN can give a metal moments that are too large, or that the real one lacks, and can choose the wrong order."], "caution": "Some of these results are doubtful; see the notes after them.", "structure": {"cell": {"a": 4.729, "b": 6.215, "c": 9.719}, "sites": [["Ti", "2a", 0, 0, 0], ["Ti", "2b", 0.5, 0, 0.2589], ["Ti", "4d", 0, 0.232, 0.7229], ["Ti", "4e", 0.5, 0.2341, 0.5369], ["Sn", "2a", 0, 0, 0.4591], ["Sb", "2b", 0.5, 0, 0.7993]], "relaxed_in": "r²SCAN", "starting_structure": "a calculated one from the Alexandria database"}, "values": {"magnetic_order": "antiferromagnetic", "kind_of_order_is_decided_in_this_method": true, "net_moment_μB_per_formula_unit": 0.0, "site_moments_μB": {"Ti1": [0.77, -0.77], "Ti2": [0.71, -0.71], "Ti3": [0.05, -0.05], "Ti4": [0.14, -0.14]}, "with_spin_orbit": {"sizes_of_spin_moments_μB": {"Ti": {"from": 0.05, "to": 0.77}}}, "without_it_on_the_same_k_points": {"sizes_of_spin_moments_μB": {"Ti": {"from": 0.05, "to": 0.77}}}, "list_of_orders": [{"order": "the ground state's order (spins opposed in none of the Ti1–Ti2 pairs at 3.47 Å and all at 4.53 Å)", "energy_meV_per_magnetic_atom": -26}, {"order": "spins opposed in all of the Ti1–Ti2 pairs at 3.47 Å and half at 4.53 Å", "energy_meV_per_magnetic_atom": -9.9}, {"order": "spins opposed in half of the Ti1–Ti3 pairs at 2.74 Å and half of the Ti1–Ti4 pairs at 2.92 Å", "energy_meV_per_magnetic_atom": -8.8}, {"order": "parallel spins (0.4 μB on only 1/3 of the Ti)", "energy_meV_per_magnetic_atom": 0}]}, "ground_state": {"method": "r²SCAN", "program": "dft", "energy_above_hull_meV_per_atom": 10}, "notes_on_the_results": {"notes": ["By their coarse meshes of k-points, the list's energies can be several meV off.", "Another structure of this formula, one from OQMD in space group Pm-3, lies 6 meV per atom below the crystal.", "Spins are parallel out to 3.45 Å, and opposed in all of the Ti1–Ti2 pairs at 4.55 Å and in none of the Ti1–Ti1 pairs at 4.73 Å. The spins form alternating (010) layers, 3.1 Å apart.", "This is the lowest state found from ten collinear starts. The list's distances and energies, per magnetic atom, are from rougher runs with fewer k-points, on the structure relaxed from parallel spins. With the two compared states relaxed and with the full k-points, this state lies 29 meV per magnetic atom below parallel spins. The list leaves out further states, from −6.4 up. The atoms that count as magnetic here are 1/3 of the Ti."]}}